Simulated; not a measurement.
{"material": "amorphous SiO₂/largely crystalline HfO₂ with an oxide layer of 50% In and 50% Sr", "family": "dipole layers between amorphous silica and largely crystalline hafnia", "design": {"dopant": "Sr", "codopant": "In", "share": 50}, "added_cations_1e14_per_cm2": {"In": 3.63, "Sr": 3.63}, "method": "Learned potentials made this structure. NEP89 quenched the two films, and PET-MAD relaxed them, and then, with every mass set to 25 u, melted the middle of the stack at 5000 K, held it at 3200 K for 4.5 ps, cooled it to 1400 K in 9 ps and then to 100 K, and relaxed it. r²SCAN at 500 eV (PAW, Γ point, dipole correction) then relaxed it for up to 12 steps, towards 0.12 eV/Å. Atoms tagged 0 stayed where the potentials put them, and those tagged 2 moved as one body. The undoped stacks' and crystalline oxides' values were calculated beforehand in the DFT code, with the same PAW files. A threshold shift is the vacuum step of a blank, which is the same stack with a layer of HfO₂, less this stack's.", "check_against_measurements": "This method missed its check: for six elements, differences between mean shifts were 0.32 V off, where 0.25 was allowed and predicting no change gives 0.44. That supports a large change's direction, and not its size. The other quantities are unchecked. No measured shift was compared for In. Measured with Sr alone, in other stacks: the most negative of five caps of unknown dose (Kirsch et al., Applied Physics Letters, 2008), whose shifts were 0.25 to 0.6 V in size (Sivasubramani et al., VLSI Symposium 2007).", "limits": "There is no silicon channel, gate metal or fixed charge, and the layer was put at the interface by hand. The potentials have no explicit long-range electrostatics. PET-MAD's energies favour large dipoles more than r²SCAN's do, so it probably exaggerates differences between layers. The slab's free faces can set its gap. The melt's height is fixed by an assumed volume for each oxide, which the added thickness mostly repeats.", "note": "This is one small glass. Its step scatters from glass to glass by 0.6 to 1.2 V, depending on the layer, so only the mean of many is a prediction. A state's shares are as the DFT code divides it among the atoms, and another division would give other shares.", "zero_of_the_shifts": "The blank only adds HfO₂ to HfO₂, which should shift nothing, yet its vacuum step lies 0.26 ± 0.05 V from that of the stack with no layer, for an unknown cause. So the zero of these shifts is unsure by about that much, and those from the blank were mostly more negative than the measured ones.", "threshold_shift_of_all_cells_V": {"mean": -0.814, "standard_error": 0.07, "cells": 127, "mean_from_the_stack_with_no_layer": -0.549}, "r2SCAN": {"vacuum_step_hafnia_less_silica_eV": -1.33, "slab_gap_eV": 3.164, "highest_filled_state_shares": {"Si": 0.02, "O": 0.94, "Hf": 0.0, "In": 0.0, "Sr": 0.04}, "lowest_empty_state_shares": {"Si": 0.07, "O": 0.54, "Hf": 0.01, "In": 0.36, "Sr": 0.02}, "threshold_shift_V": -1.072, "largest_force_left_eV_per_angstrom": 0.115, "dopants": {"In": {"effective_coordination_number": 4.74, "oxygen_bond_angstrom": 2.127, "share_of_its_oxygens_on_Si": 0.8, "share_of_its_oxygens_on_Hf": 0.33}, "Sr": {"effective_coordination_number": 4.86, "oxygen_bond_angstrom": 2.526, "share_of_its_oxygens_on_Si": 0.59, "share_of_its_oxygens_on_Hf": 0.59}}, "Si_O_Si_bridges": 37, "oxygens_on_one_Si": 22, "O_O_bonds": 0}, "structure_from_the_learned_potentials": {"cell_angstrom": [10.5, 10.5, 29.0], "elements": "Si O O O O O Si Si Si O O Si O O O O Si O Si O O Si Si O O O Si O O Si O O Si Si O Si O Si O O Si Si Si O O O O O Si O O O O O O O O O Si O O O Si O Si O Si O O O Si O Hf Hf Hf O O O O O O O O O O O O Hf Hf Hf O O Hf Hf Hf O Hf Hf O Hf Hf O O O O O Hf O O O Hf Hf O Hf O O O Hf O Hf O O O O O O O O Hf O O O O O O Hf Hf Hf O Hf O O O O In In O O Sr Sr O In O O O O O In O Sr Sr O", "tags": "111000101110100101011000000101000111100011001001010100101011011010010101222211222112211111121122212121211122111121112212211112222212212122211122111111111111111111", "positions_angstrom": [[7.867, 5.426, 11.334], [8.779, 5.342, 9.925], [4.438, 0.222, 9.905], [1.648, 9.165, 5.648], [3.771, 7.743, 5.27], [7.476, 1.032, 5.91], [3.221, 2.523, 12.879], [8.667, 5.42, 8.324], [9.79, 5.938, 18.783], [2.807, 3.267, 14.31], [8.145, 2.804, 16.18], [5.131, 8.196, 6.057], [5.886, 0.396, 13.355], [7.151, 5.95, 8.204], [3.136, 3.356, 7.213], [8.816, 6.054, 12.46], [9.757, 3.975, 6.301], [9.447, 7.536, 14.982], [4.71, 3.02, 7.185], [6.05, 4.365, 19.472], [1.988, 4.22, 9.431], [0.182, 9.459, 6.264], [2.316, 7.725, 5.966], [6.136, 0.165, 7.933], [9.752, 8.157, 5.926], [8.655, 4.036, 7.49], [6.038, 0.501, 6.373], [2.034, 9.86, 10.84], [9.465, 2.635, 5.496], [1.409, 3.936, 10.964], [4.958, 1.707, 6.247], [1.26, 6.576, 5.547], [10.224, 6.617, 6.111], [3.614, 9.491, 10.625], [2.179, 2.668, 11.671], [0.497, 10.046, 11.426], [10.197, 8.714, 11.69], [5.891, 5.716, 7.215], [1.317, 1.88, 8.514], [0.708, 3.971, 7.018], [5.667, 1.16, 9.23], [7.245, 4.046, 15.824], [0.189, 0.71, 8.673], [9.818, 6.382, 7.683], [3.316, 0.943, 13.21], [0.458, 9.828, 7.839], [9.933, 0.17, 5.548], [4.261, 9.2, 12.107], [9.016, 1.282, 6.264], [4.371, 6.377, 14.569], [6.062, 6.858, 6.041], [3.921, 9.439, 14.729], [9.345, 1.273, 7.885], [4.539, 5.926, 8.106], [3.674, 7.962, 9.905], [2.402, 7.455, 7.576], [10.25, 0.487, 10.218], [9.585, 5.311, 5.373], [4.413, 10.262, 13.4], [1.878, 5.246, 11.771], [4.741, 8.423, 7.627], [10.363, 1.671, 15.031], [9.653, 0.866, 13.759], [5.104, 2.772, 8.729], [9.606, 6.113, 15.714], [5.697, 9.625, 5.55], [1.774, 3.389, 8.084], [10.394, 3.448, 10.824], [5.662, 4.224, 6.615], [8.161, 5.391, 15.75], [3.788, 7.325, 8.383], [6.56, 6.387, 11.311], [4.458, 4.473, 23.29], [7.958, 9.726, 23.309], [6.208, 1.809, 22.194], [7.958, 0.694, 21.916], [2.676, 9.507, 19.264], [6.237, 3.706, 14.564], [6.21, 8.431, 23.678], [4.459, 3.22, 21.706], [7.962, 8.475, 21.723], [2.599, 7.599, 16.846], [4.682, 1.936, 17.908], [6.206, 5.621, 23.723], [6.205, 0.375, 23.73], [4.763, 6.793, 17.846], [0.794, 1.05, 18.378], [4.663, 7.92, 15.854], [4.446, 8.427, 19.348], [6.094, 0.546, 18.085], [6.538, 8.195, 15.26], [4.458, 0.693, 21.908], [8.305, 9.008, 15.966], [7.824, 3.134, 19.658], [4.458, 9.728, 23.306], [0.958, 0.694, 21.909], [0.958, 4.475, 23.296], [6.564, 6.013, 18.356], [4.461, 8.473, 21.722], [4.454, 3.034, 19.538], [7.957, 4.473, 23.294], [7.746, 7.75, 17.844], [2.708, 0.377, 23.726], [9.472, 7.048, 19.935], [7.332, 0.135, 16.609], [2.555, 1.802, 20.115], [2.71, 7.063, 22.203], [9.705, 3.181, 23.669], [8.471, 4.945, 18.752], [9.772, 2.517, 20.109], [2.519, 6.065, 18.136], [1.078, 10.361, 19.922], [9.711, 8.434, 23.679], [8.063, 8.679, 19.644], [7.991, 1.575, 18.476], [6.285, 9.705, 19.594], [7.959, 5.949, 21.91], [9.708, 1.812, 22.198], [9.924, 9.965, 16.794], [9.71, 7.064, 22.204], [2.71, 5.622, 23.724], [8.583, 1.743, 12.856], [6.271, 7.177, 20.031], [9.693, 9.772, 19.793], [0.209, 3.138, 17.369], [2.71, 3.182, 23.661], [0.954, 3.221, 21.712], [9.709, 0.377, 23.73], [2.708, 1.81, 22.192], [7.958, 3.222, 21.709], [4.775, 9.44, 17.527], [9.708, 5.622, 23.724], [0.96, 5.946, 21.91], [3.036, 6.999, 19.889], [0.959, 8.472, 21.722], [9.448, 1.411, 17.032], [0.958, 9.728, 23.305], [6.209, 7.064, 22.202], [6.207, 3.179, 23.663], [1.071, 3.075, 19.272], [2.699, 4.677, 16.606], [2.915, 4.189, 19.138], [4.46, 5.946, 21.905], [2.708, 8.434, 23.676], [4.348, 4.481, 15.378], [6.489, 2.365, 12.918], [0.398, 0.493, 12.75], [0.7, 5.214, 19.113], [2.047, 9.898, 16.702], [7.743, 8.245, 12.718], [4.614, 3.233, 12.46], [1.129, 3.57, 15.561], [10.099, 6.44, 17.262], [7.42, 3.838, 11.572], [0.206, 5.257, 14.912], [6.877, 1.38, 10.287], [6.176, 1.907, 20.121], [8.721, 2.353, 10.807], [6.055, 4.617, 16.838], [4.372, 5.788, 11.988], [0.455, 6.746, 12.891], [8.829, 10.055, 14.248]]}, "structure_after_r2SCAN": {"cell_angstrom": [10.5, 10.5, 29.0], "elements": "Si O O O O O Si Si Si O O Si O O O O Si O Si O O Si Si O O O Si O O Si O O Si Si O Si O Si O O Si Si Si O O O O O Si O O O O O O O O O Si O O O Si O Si O Si O O O Si O Hf Hf Hf O O O O O O O O O O O O Hf Hf Hf O O Hf Hf Hf O Hf Hf O Hf Hf O O O O O Hf O O O Hf Hf O Hf O O O Hf O Hf O O O O O O O O Hf O O O O O O Hf Hf Hf O Hf O O O O In In O O Sr Sr O In O O O O O In O Sr Sr O", "tags": "111000101110100101011000000101000111100011001001010100101011011010010101222211222112211111121122212121211122111121112212211112222212212122211122111111111111111111", "positions_angstrom": [[7.876, 5.387, 11.282], [8.834, 5.335, 9.906], [4.456, 0.208, 9.887], [1.648, 9.165, 5.648], [3.771, 7.743, 5.27], [7.476, 1.032, 5.91], [3.315, 2.395, 12.721], [8.667, 5.42, 8.324], [10.021, 5.783, 18.547], [2.95, 3.132, 14.154], [8.281, 2.674, 16.09], [5.131, 8.196, 6.057], [5.989, 0.25, 13.22], [7.151, 5.95, 8.204], [3.136, 3.356, 7.213], [8.767, 6.011, 12.447], [9.757, 3.975, 6.301], [9.61, 7.399, 14.799], [4.71, 3.02, 7.185], [6.31, 4.223, 19.234], [2.007, 4.23, 9.413], [0.182, 9.459, 6.264], [2.316, 7.725, 5.966], [6.136, 0.165, 7.933], [9.752, 8.157, 5.926], [8.655, 4.036, 7.49], [6.038, 0.501, 6.373], [2.058, 9.841, 10.716], [9.465, 2.635, 5.496], [1.488, 3.868, 10.944], [4.958, 1.707, 6.247], [1.26, 6.576, 5.547], [10.224, 6.617, 6.111], [3.634, 9.463, 10.574], [2.237, 2.536, 11.543], [0.533, 9.971, 11.321], [10.227, 8.634, 11.497], [5.891, 5.716, 7.215], [1.317, 1.88, 8.514], [0.708, 3.971, 7.018], [5.668, 1.162, 9.223], [7.388, 3.888, 15.642], [0.189, 0.71, 8.673], [9.818, 6.382, 7.683], [3.411, 0.824, 13.087], [0.458, 9.828, 7.839], [9.933, 0.17, 5.548], [4.296, 9.105, 12.019], [9.016, 1.282, 6.264], [4.549, 6.231, 14.402], [6.062, 6.858, 6.041], [4.042, 9.321, 14.615], [9.345, 1.273, 7.885], [4.539, 5.926, 8.106], [3.678, 7.933, 9.888], [2.402, 7.455, 7.576], [10.243, 0.482, 10.2], [9.585, 5.311, 5.373], [4.506, 10.151, 13.296], [2.008, 5.126, 11.79], [4.741, 8.423, 7.627], [10.448, 1.58, 14.86], [9.733, 0.767, 13.61], [5.104, 2.772, 8.729], [9.744, 5.962, 15.5], [5.697, 9.625, 5.55], [1.774, 3.389, 8.084], [10.449, 3.463, 10.84], [5.662, 4.224, 6.615], [8.284, 5.264, 15.624], [3.788, 7.325, 8.383], [6.582, 6.348, 11.177], [4.718, 4.332, 23.027], [8.218, 9.584, 23.045], [6.467, 1.667, 21.93], [8.218, 0.552, 21.653], [2.915, 9.364, 19.044], [6.401, 3.536, 14.373], [6.469, 8.29, 23.415], [4.718, 3.079, 21.442], [8.221, 8.334, 21.46], [2.814, 7.493, 16.674], [4.914, 1.825, 17.645], [6.465, 5.479, 23.46], [6.464, 0.233, 23.466], [5.007, 6.673, 17.614], [1.049, 0.91, 18.112], [4.856, 7.777, 15.678], [4.693, 8.286, 19.118], [6.309, 0.419, 17.878], [6.696, 8.084, 15.012], [4.718, 0.551, 21.645], [8.473, 8.866, 15.773], [8.076, 2.973, 19.398], [4.717, 9.586, 23.042], [1.217, 0.553, 21.646], [1.217, 4.333, 23.033], [6.799, 5.86, 18.107], [4.72, 8.331, 21.459], [4.703, 2.915, 19.281], [8.216, 4.331, 23.031], [7.989, 7.611, 17.594], [2.967, 0.236, 23.463], [9.721, 6.914, 19.677], [7.523, -0.008, 16.41], [2.811, 1.668, 19.853], [2.969, 6.922, 21.94], [9.964, 3.04, 23.406], [8.709, 4.798, 18.533], [10.031, 2.37, 19.855], [2.713, 5.941, 17.924], [1.323, 10.228, 19.674], [9.97, 8.292, 23.416], [8.309, 8.551, 19.392], [8.242, 1.352, 18.314], [6.531, 9.56, 19.374], [8.218, 5.807, 21.647], [9.967, 1.67, 21.934], [10.126, 9.82, 16.553], [9.969, 6.923, 21.941], [2.969, 5.48, 23.46], [8.675, 1.647, 12.705], [6.528, 7.021, 19.776], [9.942, 9.636, 19.536], [0.392, 3.016, 17.175], [2.969, 3.04, 23.398], [1.213, 3.08, 21.449], [9.968, 0.235, 23.467], [2.968, 1.669, 21.929], [8.217, 3.08, 21.445], [5.001, 9.31, 17.327], [9.967, 5.48, 23.461], [1.219, 5.804, 21.646], [3.272, 6.863, 19.669], [1.218, 8.33, 21.459], [9.675, 1.253, 16.857], [1.217, 9.587, 23.041], [6.468, 6.922, 21.939], [6.466, 3.038, 23.4], [1.325, 2.945, 19.033], [2.833, 4.592, 16.378], [3.17, 4.068, 18.884], [4.719, 5.805, 21.642], [2.968, 8.292, 23.413], [4.507, 4.325, 15.2], [6.557, 2.213, 12.709], [0.509, 0.37, 12.664], [0.929, 5.067, 18.903], [2.262, 9.793, 16.478], [7.729, 8.234, 12.542], [4.698, 3.086, 12.261], [1.272, 3.467, 15.362], [10.338, 6.254, 17.021], [7.46, 3.794, 11.465], [0.279, 5.081, 14.644], [6.885, 1.382, 10.277], [6.405, 1.759, 19.86], [8.793, 2.352, 10.706], [6.18, 4.463, 16.635], [4.453, 5.67, 11.896], [0.455, 6.656, 12.682], [8.927, 9.942, 14.06]]}, "run_times": ["melt and quench of 2 cells with the learned potential PET-MAD, 64 runs (162 atoms): 3,182 to 5,678 s each on 4 vCPUs (AMD EPYC, Intel Xeon).", "r²SCAN relaxation, 128 runs (162 atoms): 132 to 921 s each on 16 vCPUs (AMD EPYC, Intel Xeon).", "HSE06 single point, 4 runs (162 atoms): 503 to 770 s each on 16 vCPUs (AMD EPYC)."]}